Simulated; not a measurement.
{"material": "amorphous Hf₀.₇Si₀.₃O₂ on monolayer MoSe₂", "family": "amorphous insulators on monolayer channels", "design": {"channel": "MoSe2", "host": "Hf", "guest": "Si", "share": 0.3, "nitrogen": 0}, "what": "one periodic stack of amorphous Hf₀.₇Si₀.₃O₂ and monolayer MoSe₂, with two interfaces", "formula": "Hf28Mo12H8O84Se24Si12", "method": "A stack is periodic, with one perfect trigonal prismatic sheet of 12 formula units between the two faces of a film of the insulator. The film was melted and quenched alone by the learned potential PET-MAD, with every mass set to 25 u, and four hydrogens on each face, which extra anions balance (two H₂O in an oxide). Restraints kept it within 21 Å, the anions apart, and each hydrogen on an anion near its face. That potential, with D3's dispersion, laid the sheet on the film and set the stack's height. Then r²SCAN+rVV10 relaxed its atoms for up to about eight steps at Γ, and r²SCAN at one other k-point lined up the sheet and the film's middle by the potentials at their atoms. The insulator's edges are medians over 6 cells of the glass alone, which PET-MAD quenched and r²SCAN relaxed. They are from PBE0 with 1/ε∞ of exact exchange, in one snapshot of PET-MAD's zero-point and 300 K vibrations. The sheet is cut from the 2H crystal, as r²SCAN+rVV10 relaxes that. Its edges are the free sheet's in HSE06, each moved as spin–orbit coupling moves r²SCAN's. The code is our DFT code, but for the crystal, the spin–orbit shifts and the glass's ε∞, which are VASP's.", "check_against_measurements": {"summary": "This method failed its check, against 20 barriers for holes by photoemission on MoS₂ and WS₂ of one or more layers. A change of insulator was 1.31 eV off (root mean square), where 0.5 was allowed and predicting no change gives 1.28. The values were 1.0 eV off, and the worst, one each of TiO₂ and ZnO, 2.5 eV. Three changes of channel on silica were 0.95 eV off, against 0.57. Six conduction edges by internal photoemission were from 0.4 eV too low to 1.4 eV too high. These figures are from before hydrogen was tethered to the anions in the melt. The channel's gap, which the barrier for electrons subtracts, is unchecked, as are the density, the permittivity and the bonds.", "properties": {}}, "caveats": ["The barriers rest on the dipoles of the film's faces, which the potential and the assumed amount of hydrogen set, and the standard errors leave that out. The potential feels no long-range field, and nothing keeps a film unpolarised. So a stack's barriers are for the film's middle, between faces whose own can differ by 2 eV. An insulator that is grown on a sheet may meet it quite differently, and its screening of the sheet's gap isn't included.", "A stack has a gap if r²SCAN gives it over 0.3 eV at its one k-point. The others are averaged in, and the mean is unsound if they are the majority.", "By our own rule, a cell is partly crystallised if its cations' strongest Bragg peak is over half a perfect crystal's. Glassy ones have 0.15 to 0.4 of it, and some lie between.", "The hybrid's gaps of these glasses can miss those of real films by about 2 eV either way. Silica's is 9.9 eV against a measured 8.9 (Afanas'ev and Stesmans, 2000).", "The quick quench leaves defects in some films, such as molecules of water, or silicon with under four anions."], "this_stack": {"electron_barrier_ev": 1.629, "hole_barrier_ev": 3.472, "r2scan_gap_at_one_k_point_ev": 2.004}, "mean_of_all_stacks": {"electron_barrier_ev": 1.999, "hole_barrier_ev": 3.102, "percent_with_a_gap": 100.0}, "partly_crystallised": false, "strongest_bragg_peak_of_the_cations": 0.191, "closest_pair_across_without_hydrogen": {"atoms": "Se–O", "angstrom": 3.05}, "hydrogens_on_no_anion": 0, "oxygens_with_two_or_more_hydrogens": 0, "silicons_with_under_four_anions": 0, "quench_ps": 14.1, "structure_from_learned_potential": {"lattice_angstrom": [[11.46, 0.0, 0.0], [-5.73, 9.924, 0.0], [0.0, 0.0, 25.297]], "sites_fractional": [["Mo", 0.1499, 0.6643, 0.0604], ["Se", 0.8179, 0.3321, 0.9958], ["Se", 0.8164, 0.3318, 0.1259], ["Mo", 0.3169, 0.9977, 0.0604], ["Se", 0.9824, 0.6651, 0.9959], ["Se", 0.9829, 0.6641, 0.1261], ["Mo", 0.15, 0.165, 0.0606], ["Se", 0.8178, 0.8321, 0.9951], ["Se", 0.8152, 0.8301, 0.1262], ["Mo", 0.316, 0.4977, 0.0602], ["Se", 0.9837, 0.1648, 0.9953], ["Se", 0.9837, 0.1648, 0.1262], ["Mo", 0.4837, 0.8318, 0.0604], ["Se", 0.1496, 0.4978, 0.9952], ["Se", 0.1503, 0.4985, 0.1258], ["Mo", 0.4815, 0.3302, 0.0589], ["Se", 0.1494, 0.9978, 0.9957], ["Se", 0.1506, 0.9984, 0.1261], ["Mo", 0.6496, 0.6647, 0.0599], ["Se", 0.3147, 0.3309, 0.9942], ["Se", 0.3172, 0.3316, 0.1255], ["Mo", 0.8172, 0.9982, 0.0608], ["Se", 0.483, 0.6652, 0.9947], ["Se", 0.4833, 0.6647, 0.1256], ["Mo", 0.6503, 0.1642, 0.0604], ["Se", 0.3166, 0.831, 0.9949], ["Se", 0.3167, 0.8312, 0.1259], ["Mo", 0.8158, 0.4981, 0.0606], ["Se", 0.4836, 0.163, 0.9944], ["Se", 0.4834, 0.1657, 0.1253], ["Mo", 0.9827, 0.8312, 0.0612], ["Se", 0.6502, 0.4982, 0.9941], ["Se", 0.6458, 0.4957, 0.1239], ["Mo", 0.9843, 0.3313, 0.0608], ["Se", 0.6509, 0.9982, 0.9951], ["Se", 0.65, 0.998, 0.1258], ["O", 0.7033, 0.236, 0.7754], ["O", 0.3337, 0.5974, 0.8231], ["O", 0.5878, 0.9403, 0.6128], ["O", 0.281, 0.8166, 0.3748], ["O", 0.2262, 0.7238, 0.4753], ["O", 0.0626, 0.0174, 0.6959], ["O", 0.9426, 0.2683, 0.7401], ["Hf", 0.561, 0.2533, 0.8277], ["Hf", 0.4446, 0.9881, 0.6457], ["O", 0.7972, 0.6573, 0.6361], ["O", 0.0994, 0.222, 0.5086], ["O", 0.8642, 0.3672, 0.464], ["O", 0.8782, 0.1627, 0.6323], ["O", 0.3588, 0.5107, 0.4486], ["Si", 0.4979, 0.867, 0.5586], ["O", 0.0865, 0.6319, 0.6623], ["Hf", 0.6666, 0.9773, 0.7519], ["Hf", 0.9938, 0.4396, 0.6906], ["O", 0.5305, 0.7858, 0.4334], ["O", 0.3354, 0.8405, 0.6907], ["O", 0.3844, 0.9156, 0.5617], ["Hf", 0.9506, 0.603, 0.6062], ["O", 0.7649, 0.5262, 0.3297], ["O", 0.9733, 0.6234, 0.4035], ["Si", 0.4786, 0.2811, 0.6065], ["O", 0.4159, 0.2199, 0.551], ["O", 0.1968, 0.0253, 0.3585], ["O", 0.5248, 0.4456, 0.2792], ["O", 0.7566, 0.555, 0.2272], ["Hf", 0.9207, 0.0775, 0.3484], ["Si", 0.4427, 0.5838, 0.5727], ["Hf", 0.0004, 0.1597, 0.6881], ["O", 0.3518, 0.5661, 0.7188], ["Hf", 0.056, 0.3214, 0.5719], ["Hf", 0.1264, 0.8361, 0.3794], ["Hf", 0.7347, 0.9176, 0.4491], ["O", 0.1871, 0.9247, 0.8708], ["O", 0.422, 0.6949, 0.3383], ["O", 0.3919, 0.1095, 0.431], ["Hf", 0.0339, 0.5423, 0.463], ["O", 0.2318, 0.976, 0.7652], ["Si", 0.6391, 0.5469, 0.6394], ["Hf", 0.5559, 0.5654, 0.4519], ["O", 0.7708, 0.0545, 0.8169], ["O", 0.4615, 0.2234, 0.7503], ["O", 0.8885, 0.9202, 0.6194], ["Si", 0.7885, 0.2148, 0.4848], ["Si", 0.6394, 0.5452, 0.7587], ["O", 0.6118, 0.4304, 0.5973], ["O", 0.4383, 0.0518, 0.8333], ["O", 0.6409, 0.1801, 0.506], ["O", 0.9718, 0.4382, 0.5997], ["O", 0.9762, 0.4861, 0.3204], ["O", 0.1547, 0.5164, 0.4029], ["O", 0.5913, 0.0699, 0.7035], ["O", 0.1672, 0.4787, 0.2496], ["Hf", 0.1032, 0.9994, 0.6111], ["Si", 0.9248, 0.5849, 0.3404], ["O", 0.4134, 0.7065, 0.5663], ["O", 0.1699, 0.0147, 0.5383], ["O", 0.8204, 0.9774, 0.7159], ["O", 0.2436, 0.7865, 0.8045], ["O", 0.6303, 0.9196, 0.5214], ["O", 0.1101, 0.4405, 0.5054], ["O", 0.1113, 0.648, 0.8944], ["Hf", 0.1737, 0.3563, 0.4456], ["O", 0.297, 0.453, 0.5868], ["Hf", 0.7937, 0.0111, 0.5793], ["O", 0.5886, 0.4146, 0.4606], ["Hf", 0.3048, 0.4194, 0.6688], ["O", 0.952, 0.2289, 0.2922], ["Hf", 0.0617, 0.0417, 0.4782], ["O", 0.5427, 0.201, 0.6375], ["Hf", 0.3403, 0.6993, 0.4069], ["O", 0.0732, 0.5604, 0.7578], ["O", 0.0741, 0.8061, 0.597], ["O", 0.0003, 0.7735, 0.7147], ["O", 0.5483, 0.594, 0.5304], ["Hf", 0.8733, 0.828, 0.6942], ["O", 0.4682, 0.3172, 0.8727], ["O", 0.0462, 0.2631, 0.3837], ["Si", 0.3057, 0.1514, 0.3916], ["O", 0.9385, 0.9918, 0.4161], ["O", 0.0296, 0.3828, 0.8495], ["O", 0.2814, 0.4018, 0.3265], ["Hf", 0.8614, 0.2504, 0.8159], ["O", 0.7145, 0.734, 0.423], ["Hf", 0.1043, 0.4148, 0.3222], ["O", 0.7428, 0.7005, 0.7464], ["Si", 0.4251, 0.4122, 0.3307], ["O", 0.8725, 0.9609, 0.515], ["O", 0.0084, 0.7392, 0.3174], ["O", 0.525, 0.535, 0.3708], ["O", 0.7769, 0.1098, 0.4406], ["Hf", 0.1533, 0.5743, 0.8326], ["Hf", 0.5125, 0.2334, 0.4845], ["Hf", 0.16, 0.7597, 0.7275], ["O", 0.9994, 0.635, 0.5272], ["O", 0.279, 0.0314, 0.6502], ["O", 0.2074, 0.2641, 0.7223], ["Hf", 0.6411, 0.2822, 0.71], ["O", 0.6029, 0.4738, 0.6979], ["O", 0.3811, 0.2936, 0.6503], ["O", 0.1057, 0.1782, 0.6133], ["O", 0.8633, 0.193, 0.5373], ["Si", 0.6862, 0.559, 0.2829], ["O", 0.0987, 0.8785, 0.4574], ["O", 0.7291, 0.2764, 0.8706], ["O", 0.6755, 0.4423, 0.7871], ["O", 0.815, 0.4229, 0.6794], ["Hf", 0.1703, 0.8298, 0.522], ["Hf", 0.608, 0.7422, 0.3506], ["Hf", 0.2769, 0.1333, 0.7159], ["O", 0.7265, 0.943, 0.3614], ["O", 0.9712, 0.994, 0.2944], ["O", 0.1124, 0.3735, 0.6587], ["O", 0.4091, 0.2744, 0.3555], ["Si", 0.4335, 0.6283, 0.7739], ["O", 0.5218, 0.5897, 0.6314], ["O", 0.2247, 0.1983, 0.4329], ["O", 0.537, 0.7894, 0.766], ["Si", 0.2844, 0.9411, 0.8206], ["O", 0.5099, 0.5416, 0.7857], ["O", 0.6954, 0.7032, 0.2915], ["H", 0.8529, 0.5941, 0.2281], ["H", 0.2517, 0.4869, 0.2395], ["H", 0.9744, 0.9117, 0.2932], ["H", 0.9487, 0.2182, 0.2545], ["H", 0.1315, 0.7407, 0.8951], ["H", 0.2201, 0.9942, 0.8974], ["H", 0.4614, 0.3973, 0.8735], ["H", 0.7514, 0.3018, 0.9074]]}, "structure_after_r2scan": {"lattice_angstrom": [[11.46, 0.0, 0.0], [-5.73, 9.924, 0.0], [0.0, 0.0, 25.297]], "sites_fractional": [["Mo", 0.0748, 0.6555, 0.0609], ["Se", 0.741, 0.3225, 0.9967], ["Se", 0.741, 0.3242, 0.1271], ["Mo", 0.2407, 0.99, 0.0619], ["Se", 0.9086, 0.6566, 0.995], ["Se", 0.9092, 0.6576, 0.1256], ["Mo", 0.0746, 0.1562, 0.0613], ["Se", 0.741, 0.8235, 0.9952], ["Se", 0.7409, 0.8219, 0.1267], ["Mo", 0.2404, 0.4893, 0.0613], ["Se", 0.9076, 0.1563, 0.9957], ["Se", 0.9081, 0.156, 0.1273], ["Mo", 0.4084, 0.8233, 0.0617], ["Se", 0.0736, 0.4882, 0.9956], ["Se", 0.0746, 0.4898, 0.1274], ["Mo", 0.4076, 0.3228, 0.0608], ["Se", 0.0754, 0.9904, 0.9953], ["Se", 0.0735, 0.9894, 0.1272], ["Mo", 0.574, 0.656, 0.0606], ["Se", 0.2408, 0.3228, 0.9953], ["Se", 0.2414, 0.323, 0.127], ["Mo", 0.7408, 0.9894, 0.0614], ["Se", 0.4065, 0.6564, 0.9954], ["Se", 0.4079, 0.6556, 0.1269], ["Mo", 0.5738, 0.1555, 0.0617], ["Se", 0.2421, 0.8242, 0.9968], ["Se", 0.2408, 0.8224, 0.1273], ["Mo", 0.7407, 0.4906, 0.0609], ["Se", 0.4072, 0.155, 0.9959], ["Se", 0.4076, 0.1569, 0.1274], ["Mo", 0.9082, 0.8237, 0.0607], ["Se", 0.5738, 0.4893, 0.9949], ["Se", 0.5734, 0.4896, 0.1262], ["Mo", 0.9084, 0.3231, 0.0617], ["Se", 0.5743, 0.9896, 0.9957], ["Se", 0.5747, 0.9896, 0.1275], ["O", 0.7557, 0.3163, 0.7717], ["O", 0.3467, 0.5874, 0.8167], ["O", 0.6133, 0.9402, 0.6166], ["O", 0.2929, 0.809, 0.3748], ["O", 0.2498, 0.7256, 0.4764], ["O", 0.089, 0.0216, 0.695], ["O", 0.9691, 0.2798, 0.739], ["Hf", 0.5801, 0.2667, 0.8215], ["Hf", 0.4695, 0.994, 0.6448], ["O", 0.8267, 0.6607, 0.6368], ["O", 0.1313, 0.2285, 0.5054], ["O", 0.8845, 0.3695, 0.4669], ["O", 0.8905, 0.1569, 0.6372], ["O", 0.384, 0.5191, 0.4514], ["Si", 0.5249, 0.8679, 0.562], ["O", 0.1159, 0.6482, 0.664], ["Hf", 0.6821, 0.973, 0.7485], ["Hf", 0.0423, 0.4556, 0.6901], ["O", 0.5528, 0.7868, 0.4356], ["O", 0.3625, 0.8583, 0.6938], ["O", 0.4123, 0.9178, 0.5648], ["Hf", 0.9789, 0.6031, 0.6064], ["O", 0.7742, 0.5187, 0.3285], ["O", 0.9861, 0.6173, 0.4031], ["Si", 0.4987, 0.2858, 0.6053], ["O", 0.4335, 0.2292, 0.5494], ["O", 0.2241, 0.0227, 0.3569], ["O", 0.526, 0.4483, 0.2823], ["O", 0.741, 0.532, 0.2255], ["Hf", 0.9365, 0.0767, 0.3491], ["Si", 0.4713, 0.5862, 0.5767], ["Hf", 0.0232, 0.1625, 0.6886], ["O", 0.3144, 0.5787, 0.7114], ["Hf", 0.093, 0.3288, 0.5691], ["Hf", 0.1401, 0.8321, 0.3776], ["Hf", 0.7568, 0.9205, 0.4509], ["O", 0.261, 0.9483, 0.8738], ["O", 0.4448, 0.6946, 0.34], ["O", 0.4136, 0.1073, 0.4327], ["Hf", 0.0555, 0.5415, 0.4624], ["O", 0.2616, 0.9837, 0.7665], ["Si", 0.6701, 0.5488, 0.6402], ["Hf", 0.5798, 0.5708, 0.4552], ["O", 0.7736, 0.0723, 0.8109], ["O", 0.4996, 0.2323, 0.7423], ["O", 0.9063, 0.9162, 0.6216], ["Si", 0.8108, 0.2174, 0.4881], ["Si", 0.6356, 0.5462, 0.7537], ["O", 0.6367, 0.4334, 0.5971], ["O", 0.4917, 0.0593, 0.8182], ["O", 0.6636, 0.1845, 0.5103], ["O", 0.029, 0.4576, 0.5987], ["O", 0.9874, 0.4813, 0.32], ["O", 0.1756, 0.5186, 0.4015], ["O", 0.6302, 0.0862, 0.7033], ["O", 0.206, 0.4859, 0.2567], ["Hf", 0.1235, 0.9979, 0.6111], ["Si", 0.9342, 0.5792, 0.3401], ["O", 0.4405, 0.7082, 0.5721], ["O", 0.1903, 0.0134, 0.5379], ["O", 0.8461, 0.979, 0.7199], ["O", 0.2811, 0.7937, 0.8033], ["O", 0.6563, 0.9196, 0.5246], ["O", 0.1364, 0.4415, 0.5011], ["O", 0.1356, 0.661, 0.8926], ["Hf", 0.2024, 0.3584, 0.4401], ["O", 0.3265, 0.454, 0.5903], ["Hf", 0.8222, 0.0154, 0.5814], ["O", 0.6071, 0.4157, 0.4624], ["Hf", 0.3357, 0.4304, 0.6748], ["O", 0.9707, 0.2267, 0.2912], ["Hf", 0.0851, 0.0444, 0.4778], ["O", 0.5649, 0.2021, 0.632], ["Hf", 0.3622, 0.7005, 0.4079], ["O", 0.0887, 0.5703, 0.7608], ["O", 0.0962, 0.8068, 0.5967], ["O", 0.0182, 0.7788, 0.7228], ["O", 0.5779, 0.6003, 0.5342], ["Hf", 0.8934, 0.83, 0.6963], ["O", 0.4338, 0.2509, 0.8666], ["O", 0.0524, 0.2613, 0.3852], ["Si", 0.3296, 0.1474, 0.3913], ["O", 0.9588, 0.9944, 0.4166], ["O", 0.045, 0.3886, 0.8487], ["O", 0.2923, 0.3945, 0.3439], ["Hf", 0.8781, 0.2692, 0.8121], ["O", 0.7377, 0.7372, 0.4251], ["Hf", 0.1155, 0.4122, 0.3238], ["O", 0.7408, 0.702, 0.7429], ["Si", 0.4398, 0.412, 0.3371], ["O", 0.9, 0.9667, 0.516], ["O", 0.0177, 0.7334, 0.317], ["O", 0.548, 0.5362, 0.3746], ["O", 0.794, 0.1105, 0.4437], ["Hf", 0.1726, 0.5789, 0.8329], ["Hf", 0.5346, 0.2347, 0.4853], ["Hf", 0.1827, 0.7689, 0.7299], ["O", 0.0207, 0.6353, 0.5262], ["O", 0.304, 0.0383, 0.6492], ["O", 0.2339, 0.2674, 0.7229], ["Hf", 0.6826, 0.2892, 0.7002], ["O", 0.6496, 0.4723, 0.6982], ["O", 0.4072, 0.301, 0.6508], ["O", 0.1091, 0.1663, 0.6081], ["O", 0.8914, 0.1984, 0.5396], ["Si", 0.6906, 0.5514, 0.2832], ["O", 0.1163, 0.8765, 0.4559], ["O", 0.7415, 0.2857, 0.8673], ["O", 0.6399, 0.4659, 0.8034], ["O", 0.8592, 0.4296, 0.6698], ["Hf", 0.1868, 0.8282, 0.5207], ["Hf", 0.6305, 0.7421, 0.3526], ["Hf", 0.3048, 0.1376, 0.7156], ["O", 0.7444, 0.9431, 0.3633], ["O", 0.9885, 0.9899, 0.2973], ["O", 0.1381, 0.3649, 0.6576], ["O", 0.4345, 0.2748, 0.3573], ["Si", 0.4218, 0.6307, 0.7608], ["O", 0.551, 0.5918, 0.6361], ["O", 0.2445, 0.1941, 0.4302], ["O", 0.5401, 0.7856, 0.7583], ["Si", 0.3335, 0.9519, 0.8178], ["O", 0.4823, 0.5267, 0.7456], ["O", 0.7137, 0.7016, 0.2926], ["H", 0.8368, 0.5809, 0.22], ["H", 0.2955, 0.5087, 0.2464], ["H", 0.9814, 0.9034, 0.2915], ["H", 0.9629, 0.2117, 0.2536], ["H", 0.1696, 0.7564, 0.8972], ["H", 0.2999, 0.0346, 0.8913], ["H", 0.4122, 0.3156, 0.8805], ["H", 0.7497, 0.293, 0.9056]]}, "definitions": "The barrier for holes is the channel's valence edge less the insulator's, and that for electrons is the insulator's conduction edge less the channel's. By our own rule, the glass's valence edge passes over one filled level for every 20 anions, which in oxides usually puts it 0.2 to 0.7 eV under the highest, and with nitrogen can put it further. Its conduction edge passes over up to as many empty levels that are spread over fewer than ten atoms.", "run_times": ["r²SCAN and HSE06 on the channel in our DFT code, 2 runs (3 to 12 atoms): 10 to 58 s each on 16 vCPUs (AMD EPYC).", "melt, quench and vibrations of the glass with PET-MAD, 6 runs (102 atoms): 1,969 to 2,621 s each on 4 vCPUs (AMD EPYC).", "r²SCAN relaxation of the glass in our DFT code, 6 runs (102 atoms): 174 to 953 s each on 16 vCPUs (AMD EPYC, Intel Xeon).", "levels of the glass in our DFT code, once with HSE06 and twice with dielectric-dependent PBE0, 6 runs (102 atoms): 341 to 704 s each on 16 vCPUs (AMD EPYC, Intel Xeon).", "melt and quench of the film with PET-MAD, 16 runs (132 atoms): 1,466 to 2,608 s each on 4 vCPUs (AMD EPYC).", "relaxation of the sheet on the film with PET-MAD and D3, 16 runs (168 atoms): 446 to 769 s each on 4 vCPUs (AMD EPYC).", "r²SCAN+rVV10 relaxation of the stack in our DFT code, 16 runs (168 atoms): 84 to 420 s each on 16 vCPUs (AMD EPYC, Intel Xeon)."]}